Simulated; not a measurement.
{"formula": "Mn2FeRu", "space_group": "P4mm", "property": "magnetocrystalline anisotropy and orbital moments", "method": {"name": "r²SCAN with spin–orbit coupling, in the projected form, by second variation, summed by tetrahedra", "program": "dft", "known_error": "On 20 ferromagnetic metals in our tests, given their measured structures and orders, it had the measured easy direction for 16 and the anisotropy constant within a factor of two for 10, but another order can reverse its sign. r²SCAN has no unique form for spins that can tilt. On 60 random magnets with small cells, in the DFT code but with smearing, older PAW data and coarser k-meshes, the spin–orbit part in its multicollinear form, which we trust less, differed from the projected form's by a median of 21%, and had the other sign for 6. In the projected form, second variation came within 10% of self-consistent runs for 56 of the 58 of those that had both."}, "notes": ["These values belong to the calculated collinear order, which may well not be the real one, and another order would have others.", "The anisotropy is for 0 K, and includes the dipolar energy. We haven't tested the orbital moments against measurements.", "The remaining notes are on the crystal's structure and ground state.", "r²SCAN puts the magnetic metals Cr, Fe and Co too low in energy beside many of their compounds, so one that has been made can seem unstable, most of all where that element is among its competing phases.", "r²SCAN can give a metal moments that are too large, or that the real one lacks, and can choose the wrong order.", "r²SCAN's large moments on Mn made several metals' volumes over 5% too large in our tests."], "caution": "The crystal's structure or ground state is in some doubt; see the notes after the results.", "structure": {"cell": {"a": 3.042, "c": 5.763}, "sites": [["Mn", "1a", 0, 0, 0], ["Mn", "1b", 0.5, 0.5, 0.2541], ["Fe", "1a", 0, 0, 0.5053], ["Ru", "1b", 0.5, 0.5, 0.7407]], "relaxed_in": "r²SCAN", "starting_structure": "a calculated one from the Alexandria database"}, "values": {"anisotropy_constant_MJ_per_m3": -2.09, "anisotropy_energy_meV_per_magnetic_atom": -0.23, "easy_plane_at_right_angles_to": "c", "direction_is_clear_of_the_k_point_error": true, "field_that_turns_it_out_of_the_plane_T": 7.4, "spin_magnetisation_T": 0.71, "orbital_moments_μB": {"spins along c": {"Mn1": 0.024, "Mn2": 0.006, "Fe": 0.052, "Ru": 0.037}, "spins along b": {"Mn1": 0.017, "Mn2": 0.012, "Fe": 0.06, "Ru": 0.032}}}, "ground_state": {"method": "r²SCAN", "program": "dft", "energy_above_hull_meV_per_atom": 87, "magnetic_order": "ferrimagnetic"}, "notes_on_the_results": {"notes": ["In the calculated order, spins are opposed in all of the Mn1–Mn2 pairs at 2.60 Å and in all of the Fe–Mn1 pairs at 2.85 Å. An element's sites are numbered as they come in the structure. The real crystal's pattern can be another.", "Spin–orbit coupling is added to the collinear state by second variation. In r²SCAN the spin moments within atomic spheres are Mn1 −3.60, Mn2 3.46, Fe 3.00, Ru 0.44 μB. The magnetic atoms are taken to be those of Mn1, Mn2 and Fe.", "The spins lie in the plane at right angles to c. Along c they cost 0.232 meV per magnetic atom more, so K = −2.09 MJ/m³, to within about 0.11 from the k-points and how they are summed.", "In meV per magnetic atom, the energy along b less that along c is made of −0.131 from spin–orbit coupling in second variation with smearing, +0.011 from removing the smearing and −0.112 from the dipolar fields between the atoms (without a sample's shape). Half the change in each element's spin–orbit energy is Mn −0.022, Fe −0.055, Ru −0.054. That splits what two elements cause together equally between them, and would add up to the first part if second order were exact.", "Orbital moments are means over a site's atoms, projected on orthogonalised (Löwdin) atomic orbitals, in second variation, and positive where parallel to the atom's spin.", "It counts as an easy plane, so no magnetic hardness is given.", "The dipolar part is summed over the spin density of the run without spin–orbit coupling. It leaves out each atom's field on itself, taking an atom to be all the points that lie nearest to it. With touching spheres as the atoms, it would be −0.110 meV per magnetic atom, in place of −0.112.", "In its projected form, r²SCAN sees the spin density only along the direction that is being tested, so a tilt of the spins away from that direction has no exchange field.", "The finest k-mesh has 20,736 points. The directions' energies are summed on it by tetrahedra, which have no smearing but converge more slowly with the k-mesh. The density, the spin and orbital moments and the elements' shares have a Gaussian smearing of 0.1 eV. The PAW data and the cutoff, of 561 eV, are the defaults of the DFT code.", "The remaining notes are on the crystal's structure and ground state.", "The crystal's relaxation moved far from the starting structure.", "The crystal's relaxation began in space group Pmm2 with 4 atoms in the primitive cell, and ended within 0.03 Å of the higher symmetry of space group P4mm."]}, "run_times": {"this_property": ["r²SCAN single point (4 atoms, 768 k-points, spin-polarised): 30 s on 4 vCPUs (Intel Xeon).", "NumPy and SciPy, dipolar sum over the spin density: 2 s on 4 vCPUs (Intel Xeon).", "r²SCAN single point with force-theorem magnetic anisotropy, continued from the converged state, 2 runs (4 atoms, 768 k-points, spin-polarised): 4.6 min (6,144-point k-mesh for the non-self-consistent bands) and 9.1 min (20,736-point k-mesh for the non-self-consistent bands) on 4 vCPUs (Intel Xeon).", "Together these used 57 vCPU-minutes."]}}